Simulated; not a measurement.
{"material": "amorphous Sc₀.₈Ta₀.₂O₁.₇ on InSb", "family": "amorphous insulators on silicon, germanium and other cubic channels", "design": {"channel": "InSb", "host": "Sc", "guest": "Ta", "share": 0.2, "nitrogen": 0}, "what": "one cell of amorphous Sc₀.₈Ta₀.₂O₁.₇", "formula": "Sc32Ta8O68", "method": "Quenched from the melt with the learned potential PET-MAD, which also gave the vibrations, and relaxed with its cell in r²SCAN (our DFT code). The gap with vibrations is from one snapshot, so its difference from the gap at rest is noisy. A gap is at Γ. It passes over one filled level for every 20 anions, and up to as many empty ones that are spread over fewer than ten atoms. The number of empty levels that are passed over is 1 in r²SCAN, 1 in HSE06, and in dielectric-dependent PBE0 1 at rest and 0 in the snapshot. So those four gaps may not all end on the same level. With no empty level passed over in each, and the same filled ones, the gaps would be 4.18, 5.30, 5.98 and 5.69 eV. Our DFT code is version 0.2.0, and VASP is version 6.6.1, in our patched build r10. PET-MAD gives forces in two ways, as the gradient of its energy and by a quicker direct prediction, which needn't agree with it. This cell was quenched with the gradient, and the glasses in the method's own check against measurements with the direct forces. The optical permittivity is from r²SCAN in VASP.", "check_against_measurements": {"summary": "This method failed its check, against internal photoemission from one group on 12 channels and photoemission from seven groups on silicon. Between channels, a change in the insulator's conduction edge over the channel's valence edge was 0.68 eV off (root mean square), where 0.5 was allowed and predicting no change gives 0.70. A change of insulator was 0.69 eV off for electrons, against 0.64, and 0.87 for holes, against 0.92. Without silica, both were about twice as far off as predicting no change. Against internal photoemission, the conduction edges of insulators other than silica lay 0.5 eV too low on silicon, on average, and 0.5 eV too high on germanium. Barriers for holes were 0.7 eV too high on average, and Al₂O₃'s and HfO₂'s on silicon 0.9 to 2.3 eV too high. Nine of the alloy channels weren't compared, SiGe among them. The channel's gap, which the barrier for electrons subtracts, is unchecked, as are the density, the permittivity and the bonds.", "properties": {}}, "caveats": ["By our own rule, a cell is partly crystallised if its cations' strongest Bragg peak is over half a perfect crystal's. Glassy ones have 0.15 to 0.4 of it, and some lie between.", "The hybrid's gaps of these glasses can miss those of real films by about 2 eV either way. Silica's is 9.9 eV against a measured 8.9 (Afanas'ev and Stesmans, 2000)."], "quench_ps": 14.1, "partly_crystallised": false, "density_g_cm3": 4.719, "optical_permittivity_zz": 4.162, "gap_ev": {"r2scan": 4.277, "hse06": 5.41, "dielectric_dependent_pbe0": 6.086, "dielectric_dependent_pbe0_with_vibrations": 5.686}, "cations": {"Sc": {"anions_around": 5.844, "median_bond_angstrom": 2.107}, "Ta": {"anions_around": 5.75, "median_bond_angstrom": 1.968}}, "largest_force_left_ev_angstrom": 0.032, "structure_from_learned_potential": {"lattice_angstrom": [[11.162, 0.0, 0.0], [0.0, 11.162, 0.0], [0.0, 0.0, 11.162]], "sites_fractional": [["Sc", 0.7983, 0.2138, 0.1848], ["Sc", 0.0764, 0.2112, 0.1775], ["Sc", 0.9546, 0.3752, 0.6718], ["O", 0.3034, 0.8693, 0.2476], ["Sc", 0.2572, 0.0024, 0.361], ["O", 0.1567, 0.3637, 0.6435], ["Sc", 0.2825, 0.2335, 0.9714], ["Ta", 0.4703, 0.0082, 0.9671], ["O", 0.5615, 0.2386, 0.2047], ["O", 0.8589, 0.8363, 0.3014], ["O", 0.4108, 0.9715, 0.7928], ["Sc", 0.5734, 0.8686, 0.7313], ["O", 0.9904, 0.2196, 0.5908], ["O", 0.4719, 0.5791, 0.9563], ["O", 0.6192, 0.9096, 0.3301], ["O", 0.8165, 0.6476, 0.6889], ["Ta", 0.9824, 0.6438, 0.682], ["O", 0.271, 0.6192, 0.4104], ["Sc", 0.7212, 0.8523, 0.1854], ["Sc", 0.1864, 0.7367, 0.2704], ["Sc", 0.9322, 0.7135, 0.4019], ["Sc", 0.3756, 0.2741, 0.2318], ["O", 0.6292, 0.7207, 0.8403], ["O", 0.4384, 0.737, 0.7252], ["Ta", 0.6842, 0.3382, 0.7178], ["O", 0.5605, 0.0093, 0.6024], ["O", 0.0809, 0.8283, 0.14], ["Sc", 0.2275, 0.951, 0.0944], ["Sc", 0.9776, 0.9602, 0.2521], ["O", 0.0638, 0.3654, 0.3546], ["O", 0.9694, 0.5139, 0.5541], ["O", 0.6589, 0.8079, 0.5637], ["O", 0.9788, 0.7324, 0.8357], ["O", 0.052, 0.603, 0.325], ["O", 0.6964, 0.446, 0.0885], ["Ta", 0.7992, 0.7553, 0.8524], ["O", 0.9414, 0.3229, 0.1155], ["Sc", 0.6362, 0.6117, 0.0227], ["O", 0.0955, 0.8588, 0.3852], ["Sc", 0.6668, 0.63, 0.5362], ["Sc", 0.8613, 0.4384, 0.9809], ["O", 0.4848, 0.6475, 0.4868], ["O", 0.1827, 0.1765, 0.8134], ["O", 0.4086, 0.3497, 0.0667], ["O", 0.1444, 0.0518, 0.2391], ["Sc", 0.3364, 0.5161, 0.0454], ["Sc", 0.0994, 0.909, 0.5673], ["O", 0.8277, 0.021, 0.1495], ["O", 0.9853, 0.5544, 0.0507], ["O", 0.9402, 0.1498, 0.2985], ["O", 0.457, 0.1773, 0.8965], ["Sc", 0.0741, 0.0413, 0.8786], ["O", 0.3857, 0.1203, 0.3295], ["O", 0.8292, 0.0046, 0.5282], ["O", 0.6138, 0.9838, 0.874], ["O", 0.6775, 0.6755, 0.1807], ["O", 0.7887, 0.5938, 0.9298], ["O", 0.0317, 0.5028, 0.7884], ["O", 0.7886, 0.3356, 0.5638], ["O", 0.5876, 0.9807, 0.0986], ["O", 0.6505, 0.1241, 0.4009], ["Sc", 0.484, 0.1391, 0.7078], ["O", 0.7097, 0.1694, 0.7405], ["O", 0.1345, 0.1223, 0.0285], ["Sc", 0.0863, 0.7032, 0.9987], ["Sc", 0.0727, 0.4765, 0.1842], ["Sc", 0.7178, 0.5122, 0.2684], ["O", 0.5889, 0.3899, 0.8514], ["O", 0.5856, 0.4652, 0.3813], ["O", 0.7858, 0.6109, 0.4038], ["O", 0.5578, 0.2799, 0.6071], ["O", 0.2218, 0.6428, 0.8717], ["O", 0.24, 0.8344, 0.6407], ["Sc", 0.1311, 0.4948, 0.4648], ["Sc", 0.301, 0.8278, 0.822], ["Sc", 0.5783, 0.3068, 0.0183], ["Ta", 0.2112, 0.4979, 0.7709], ["O", 0.4325, 0.5723, 0.2028], ["O", 0.7841, 0.8939, 0.7546], ["O", 0.3622, 0.0939, 0.0839], ["O", 0.2514, 0.4036, 0.9033], ["O", 0.1555, 0.8866, 0.9234], ["O", 0.2021, 0.3344, 0.1501], ["O", 0.7243, 0.2035, 0.0207], ["O", 0.7878, 0.8338, 0.0025], ["O", 0.3747, 0.8703, 0.9949], ["Sc", 0.8554, 0.0608, 0.7027], ["Sc", 0.3302, 0.6837, 0.5876], ["Sc", 0.76, 0.0311, 0.9761], ["Ta", 0.1677, 0.1804, 0.6432], ["O", 0.161, 0.6081, 0.6251], ["O", 0.0506, 0.0268, 0.6965], ["O", 0.9796, 0.7716, 0.5699], ["O", 0.6323, 0.5062, 0.6587], ["O", 0.3326, 0.1833, 0.6314], ["O", 0.8369, 0.3676, 0.8071], ["Sc", 0.6432, 0.298, 0.4482], ["Sc", 0.5148, 0.5695, 0.781], ["O", 0.7834, 0.3407, 0.3213], ["O", 0.3607, 0.5198, 0.6918], ["Sc", 0.5406, 0.0674, 0.2582], ["Ta", 0.6742, 0.963, 0.4847], ["Sc", 0.9254, 0.2753, 0.4233], ["Ta", 0.4247, 0.5387, 0.3619], ["O", 0.1729, 0.0668, 0.5077], ["O", 0.1976, 0.609, 0.1265], ["O", 0.9029, 0.07, 0.8796], ["O", 0.3478, 0.39, 0.3711]]}, "structure_after_r2scan": {"lattice_angstrom": [[11.539, 0.232, -0.032], [0.232, 10.902, -0.113], [-0.032, -0.113, 11.121]], "sites_fractional": [["Sc", 0.805, 0.2047, 0.1826], ["Sc", 0.076, 0.214, 0.184], ["Sc", 0.9244, 0.4075, 0.6638], ["O", 0.2986, 0.8647, 0.2449], ["Sc", 0.2556, 0.0014, 0.3618], ["O", 0.1927, 0.3747, 0.6187], ["Sc", 0.2725, 0.2399, 0.9752], ["Ta", 0.4689, 0.0096, 0.9721], ["O", 0.5495, 0.2367, 0.2105], ["O", 0.8724, 0.8211, 0.3022], ["O", 0.4124, 0.9751, 0.7971], ["Sc", 0.5725, 0.8646, 0.7344], ["O", 0.0067, 0.2623, 0.5844], ["O", 0.4741, 0.5882, 0.9562], ["O", 0.6299, 0.9014, 0.3347], ["O", 0.8452, 0.6201, 0.7017], ["Ta", 0.0033, 0.657, 0.6867], ["O", 0.2683, 0.6222, 0.4102], ["Sc", 0.734, 0.844, 0.1918], ["Sc", 0.183, 0.738, 0.2703], ["Sc", 0.9263, 0.6888, 0.4132], ["Sc", 0.3717, 0.2657, 0.2271], ["O", 0.6349, 0.7101, 0.8328], ["O", 0.4384, 0.7416, 0.7239], ["Ta", 0.6828, 0.3333, 0.724], ["O", 0.5627, 0.0069, 0.6096], ["O", 0.0812, 0.8331, 0.1371], ["Sc", 0.2263, 0.9563, 0.0922], ["Sc", 0.9819, 0.9523, 0.2558], ["O", 0.0648, 0.3602, 0.3401], ["O", 0.9817, 0.5309, 0.5376], ["O", 0.662, 0.7978, 0.5668], ["O", 0.979, 0.7411, 0.8411], ["O", 0.057, 0.6039, 0.3199], ["O", 0.692, 0.4396, 0.0887], ["Ta", 0.7993, 0.7391, 0.8512], ["O", 0.9344, 0.314, 0.1146], ["Sc", 0.6359, 0.6097, 0.0214], ["O", 0.1032, 0.8686, 0.3866], ["Sc", 0.6477, 0.6204, 0.5219], ["Sc", 0.8644, 0.4296, 0.9838], ["O", 0.4743, 0.6589, 0.4811], ["O", 0.1708, 0.1909, 0.811], ["O", 0.4064, 0.3557, 0.0706], ["O", 0.1459, 0.0543, 0.2395], ["Sc", 0.3423, 0.5257, 0.0404], ["Sc", 0.0954, 0.9195, 0.5657], ["O", 0.825, 0.0115, 0.1551], ["O", 0.9941, 0.5481, 0.0382], ["O", 0.9435, 0.145, 0.3011], ["O", 0.4582, 0.1808, 0.9033], ["Sc", 0.0692, 0.0499, 0.876], ["O", 0.3855, 0.1106, 0.3298], ["O", 0.8232, 0.0014, 0.5338], ["O", 0.6092, 0.9793, 0.8784], ["O", 0.677, 0.6704, 0.182], ["O", 0.79, 0.5871, 0.9401], ["O", 0.0471, 0.4967, 0.7729], ["O", 0.7834, 0.337, 0.5658], ["O", 0.582, 0.9775, 0.103], ["O", 0.6432, 0.1201, 0.4097], ["Sc", 0.4783, 0.1402, 0.7141], ["O", 0.7151, 0.1647, 0.7494], ["O", 0.1332, 0.1259, 0.0271], ["Sc", 0.0902, 0.7055, 0.9934], ["Sc", 0.0806, 0.4813, 0.1754], ["Sc", 0.7094, 0.5046, 0.2662], ["O", 0.5899, 0.3911, 0.8552], ["O", 0.581, 0.4704, 0.3856], ["O", 0.78, 0.5994, 0.4033], ["O", 0.5615, 0.2769, 0.6135], ["O", 0.2218, 0.6493, 0.8625], ["O", 0.2352, 0.8452, 0.6443], ["Sc", 0.1404, 0.4879, 0.4596], ["Sc", 0.3018, 0.8343, 0.8234], ["Sc", 0.5729, 0.3035, 0.0243], ["Ta", 0.2209, 0.4954, 0.7592], ["O", 0.4278, 0.5818, 0.2026], ["O", 0.7783, 0.8848, 0.7597], ["O", 0.3548, 0.1014, 0.0846], ["O", 0.2661, 0.4098, 0.896], ["O", 0.1579, 0.8936, 0.9208], ["O", 0.2, 0.3314, 0.1387], ["O", 0.7159, 0.1934, 0.0275], ["O", 0.782, 0.8222, 0.0038], ["O", 0.3731, 0.8738, 0.9949], ["Sc", 0.8511, 0.0453, 0.7134], ["Sc", 0.3278, 0.6912, 0.587], ["Sc", 0.7557, 0.018, 0.9773], ["Ta", 0.1696, 0.1967, 0.6401], ["O", 0.1648, 0.6161, 0.6217], ["O", 0.0348, 0.0407, 0.6928], ["O", 0.9771, 0.7817, 0.5729], ["O", 0.6324, 0.5087, 0.6581], ["O", 0.3309, 0.1766, 0.6387], ["O", 0.8341, 0.3684, 0.8093], ["Sc", 0.6425, 0.2969, 0.4518], ["Sc", 0.5126, 0.5722, 0.7792], ["O", 0.7769, 0.3315, 0.3231], ["O", 0.3654, 0.526, 0.6855], ["Sc", 0.5417, 0.0622, 0.2665], ["Ta", 0.6753, 0.9577, 0.4918], ["Sc", 0.9287, 0.2822, 0.4195], ["Ta", 0.4192, 0.5417, 0.3586], ["O", 0.1689, 0.0771, 0.5083], ["O", 0.1976, 0.6105, 0.1204], ["O", 0.9008, 0.0542, 0.8906], ["O", 0.3442, 0.3928, 0.3637]]}, "run_times": ["r²SCAN and HSE06 on the channel's crystal in our DFT code (8 atoms): 59 s on 16 vCPUs (AMD EPYC).", "melt and quench of the insulator on the channel with PET-MAD, 10 runs (278 atoms): 1,258 to 1,585 s each on 16 vCPUs (AMD EPYC).", "r²SCAN relaxation of the stack in our DFT code, 10 runs (278 atoms): 503 to 849 s each on 16 vCPUs (AMD EPYC, Intel Xeon).", "melt, quench and vibrations of the glass with PET-MAD, on its energy's gradient, 6 runs (108 atoms): 2,922 to 3,204 s each on 4 vCPUs (Intel Xeon).", "r²SCAN relaxation of the glass in our DFT code, 6 runs (108 atoms): 87 to 781 s each on 16 vCPUs (AMD EPYC, Intel Xeon).", "levels of the glass in our DFT code, once with HSE06 and twice with dielectric-dependent PBE0, 6 runs (108 atoms): 212 to 793 s each on 16 vCPUs (AMD EPYC, Intel Xeon)."]}